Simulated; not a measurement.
{"formula": "WPt5", "space_group": "Cmmm", "property": "Bader charges", "method": {"name": "r²SCAN, with Bader's analysis of the density", "program": "our DFT code", "known_error": "In our tests on over 100 crystals, our DFT code's and VASP's mean charges of an element differed by 0.01 e in the median, and by about 0.3 e at most, in perchlorates, where our DFT code's match a calculation with all the electrons."}, "notes": ["Sites are numbered by element in the order of the structure's list, and are given only where an element's atoms differ by 0.05 e or more.", "A Bader charge is not an oxidation state: in a salt it's usually smaller, and in an alloy it also counts how the atoms share the space.", "Our own script averages the atoms' charges, and gives any maximum of the density on a bond between two like atoms of a non-metal or metalloid to those atoms.", "Electrons between the atoms, as in an electride, count as an atom's unless the density has a maximum there.", "The values leave out spin–orbit coupling."], "structure": {"cell": {"a": 3.917, "b": 11.777, "c": 3.985}, "sites": [["W", "2a", 0, 0, 0], ["Pt", "2c", 0.5, 0, 0.5], ["Pt", "4i", 0, 0.3425, 0], ["Pt", "4j", 0, 0.1629, 0.5]], "relaxed_in": "r²SCAN", "starting_structure": "a calculated one from the Alexandria database"}, "values": {"mean_charges_e": {"W": 1.47, "Pt": -0.29}, "charges_of_unlike_sites_e": {"Pt1": -0.35, "Pt2": -0.3, "Pt3": -0.26}, "mean_basin_volumes_Å3": {"W": 12.3, "Pt": 15.9}}, "ground_state": {"method": "r²SCAN", "program": "our DFT code", "energy_above_hull_meV_per_atom": 47, "magnetic_order": "none"}, "run_times": {"this_property": ["Our DFT code, r²SCAN single point with Bader charges (6 atoms, 972 k-points): 24 s on 4 vCPUs (AMD EPYC)."]}}